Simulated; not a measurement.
{"formula": "La2Ir4InAs3", "space_group": "P-4m2", "property": "electric field gradients and quadrupole couplings", "method": {"name": "r²SCAN", "program": "dft", "known_error": "These runs use's own PAW data, which differ from the ground state's."}, "notes": ["The gradients are for atoms at rest. Vzz is the tensor's principal value of largest size. A coupling is the size of eQVzz/h, for the isotope's tabulated quadrupole moment Q (Stone, IAEA, INDC(NDS)-0833, 2021). A site's number counts its element's sites in the structure's order.", "Spin–orbit coupling is left out, which can move the gradients at and beside Ir and In. In our tests it moved some heavy elements' by next to nothing, and Bi's in Bi₂Se₃ by over half."], "caution": "Some of these results are doubtful; see the notes after them.", "structure": {"cell": {"a": 4.186, "c": 11.022}, "sites": [["La", "2g", 0, 0.5, 0.2432], ["Ir", "1a", 0, 0, 0], ["Ir", "1b", 0.5, 0.5, 0], ["Ir", "2g", 0, 0.5, 0.6549], ["In", "1c", 0.5, 0.5, 0.5], ["As", "1d", 0, 0, 0.5], ["As", "2g", 0, 0.5, 0.872]], "relaxed_in": "r²SCAN", "starting_structure": "a calculated one from the Alexandria database"}, "values": {"sites": {"La": {"Vzz_1e21_V_per_m2": 6.99, "asymmetry": 0.73, "isotope": "139La", "quadrupole_coupling_size_MHz": 34.8, "highest_NQR_line_MHz": 7.04}, "Ir1": {"Vzz_1e21_V_per_m2": -10.5, "asymmetry": 0.0, "Vzz_axis": "along c", "isotope": "191Ir", "quadrupole_coupling_size_MHz": 208, "highest_NQR_line_MHz": 104}, "Ir2": {"Vzz_1e21_V_per_m2": -8.52, "asymmetry": 0.0, "Vzz_axis": "along c", "isotope": "191Ir", "quadrupole_coupling_size_MHz": 168, "highest_NQR_line_MHz": 84.1}, "Ir3": {"Vzz_1e21_V_per_m2": -17.4, "asymmetry": 0.72, "Vzz_axis": "along c (towards a neighbouring As)", "isotope": "191Ir", "quadrupole_coupling_size_MHz": 343, "highest_NQR_line_MHz": 186}, "In": {"Vzz_1e21_V_per_m2": -15.3, "asymmetry": 0.0, "isotope": "115In", "quadrupole_coupling_size_MHz": 286, "highest_NQR_line_MHz": 47.7}, "As1": {"Vzz_1e21_V_per_m2": -4.21, "asymmetry": 0.0, "isotope": "75As", "quadrupole_coupling_size_MHz": 31.6, "highest_NQR_line_MHz": 15.8}, "As2": {"Vzz_1e21_V_per_m2": -5.37, "asymmetry": 0.13, "isotope": "75As", "quadrupole_coupling_size_MHz": 40.4, "highest_NQR_line_MHz": 20.3}}}, "ground_state": {"method": "r²SCAN", "program": "dft", "energy_above_hull_meV_per_atom": 78, "magnetic_order": "none"}, "notes_on_the_results": {"notes": ["By Löwdin's projections in the DFT code, Ir1's d orbitals hold 8.08 electrons, and dxy + dx²−y² − (dxz + dyz)/2 − dz² is −0.19, with z along the axis of Vzz; Ir2's d orbitals hold 8.07 electrons, and dxy + dx²−y² − (dxz + dyz)/2 − dz² is −0.14, with z along the axis of Vzz; Ir3's d orbitals hold 8.19 electrons, and dxy + dx²−y² − (dxz + dyz)/2 − dz² is +0.06, with z along the axis of Vzz. These counts move charge from anions to cations, so they compare only between sites with like neighbours, and to about 0.03 electron. A positive imbalance makes Vzz more positive, but uneven p orbitals, which aren't counted, often outweigh it.", "The gradient at Ir1, Ir2 and Ir3 is less sure than the known error says.", "At La, In, As1 and As2, a coarser mesh of k-points may change the gradient by up to a quarter, or by 0.04 × 10²¹ V/m² where it is small."]}, "run_times": {"this_property": ["r²SCAN single point with electric field gradients (10 atoms, 1,960 k-points): 2.2 min on 4 vCPUs (Intel Xeon).", "r²SCAN single point with electric field gradients on a coarser k-mesh as a check (10 atoms, 968 k-points): 85 s on 4 vCPUs (Intel Xeon).", "r²SCAN single point (10 atoms, 432 k-points): 40 s on 4 vCPUs (AMD EPYC).", "Together these used 17 vCPU-minutes."]}}